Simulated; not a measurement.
{"formula": "MnNi6In", "space_group": "P4/mmm", "property": "Bader charges", "method": {"name": "r²SCAN, with Bader's analysis of the density", "program": "our DFT code", "known_error": "In our tests on over 100 crystals, our DFT code's and VASP's mean charges of an element differed by 0.01 e in the median, and by about 0.3 e at most, in perchlorates, where our DFT code's match a calculation with all the electrons."}, "notes": ["A Bader charge is not an oxidation state: in a salt it's usually smaller, and in an alloy it also counts how the atoms share the space.", "Our own script averages the atoms' charges, and gives any maximum of the density on a bond between two like atoms of a non-metal or metalloid to those atoms.", "Electrons between the atoms, as in an electride, count as an atom's unless the density has a maximum there.", "The remaining notes are on the crystal's structure and ground state.", "r²SCAN can give a metal moments that are too large, or that the real one lacks, and can choose the wrong order."], "values": {"mean_charges_e": {"Mn": 0.69, "Ni": -0.2, "In": 0.52}, "mean_basin_volumes_Å3": {"Mn": 10.2, "Ni": 11.9, "In": 14.0}}, "structure": {"cell": {"a": 3.638, "c": 7.202}, "sites": [["Mn", "1a", 0, 0, 0], ["Ni", "1c", 0.5, 0.5, 0], ["Ni", "1d", 0.5, 0.5, 0.5], ["Ni", "4i", 0, 0.5, 0.2373], ["In", "1b", 0, 0, 0.5]], "relaxed_in": "r²SCAN", "starting_structure": "a calculated one from the Alexandria database"}, "ground_state": {"method": "r²SCAN", "program": "our DFT code", "energy_above_hull_meV_per_atom": 45, "magnetic_order": "ferromagnetic"}, "run_times": {"this_property": ["Our DFT code, r²SCAN single point with Bader charges (8 atoms, 968 k-points, spin-polarised): 1.8 min on 4 vCPUs (AMD EPYC)."]}}